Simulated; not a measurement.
{"formula": "Ba4RhAu", "space_group": "C2/c", "property": "plasma frequency and Fermi velocity", "method": {"name": "r²SCAN+rVV10", "program": "The DFT code and BoltzTraP2 26.3.1", "known_error": "In our tests on 28 metals, its plasma frequencies missed the measured ones by 13% in the median and were mostly too high, most of all in the magnets Fe and FeSn, at 1.7 and 2.6 times the measured."}, "notes": ["BoltzTraP2 interpolated the bands from 921 irreducible k-points. The sums over the Fermi surface are at 300 K, without spin–orbit coupling. The plasma frequency is Drude's, unscreened. All electrons are taken to have one mean free path λ, which isn't calculated. Correlations that make electrons heavier are left out.", "These are the figures of the magnetic order that is given, and can change much with that order."], "caution": "The crystal's structure or ground state is in some doubt; see the notes after the results.", "values": {"plasma_frequency_eV": 2.03, "rms_fermi_velocity_1e5_m_per_s": 3.61, "resistivity_times_mean_free_path_1e-16_ohm_m2": 45.3, "lowest_plasma_frequency_eV": 1.59, "highest_plasma_frequency_eV": 2.3, "resistivity_times_mean_free_path_along_best_axis_1e-16_ohm_m2": 35.9, "resistivity_times_mean_free_path_along_worst_axis_1e-16_ohm_m2": 70.6, "spin_polarisation_of_current_percent": 5}, "structure": {"cell": {"a": 9.299, "b": 17.779, "c": 7.798, "beta": 125.77}, "sites": [["Ba", "8f", 0.2284, 0.1857, 0.2431], ["Ba", "8f", 0.2347, 0.0532, 0.7327], ["Rh", "4e", 0, 0.0806, 0.25], ["Au", "4e", 0, 0.5725, 0.25]], "relaxed_in": "r²SCAN+rVV10", "starting_structure": "a calculated one from the Alexandria database"}, "ground_state": {"method": "r²SCAN+rVV10", "program": "dft", "energy_above_hull_meV_per_atom": 32, "magnetic_order": "ferromagnetic", "kind_of_order_is_decided_in_this_method": false}, "notes_on_the_results": {"notes": ["The plasma frequency is 2.30 eV at 4° from a, 2.13 at 4° from the normal to the ab plane and 1.59 along b, with a root mean square of 2.03.", "The resistivity times λ is 35.9 × 10⁻¹⁶ Ω m² at 8° from a, 41.1 at 8° from the normal to the ab plane and 70.6 along b, with a harmonic mean of 45.3.", "The mean plasma frequency is 1.47 eV for the majority spin and 1.40 eV for the minority spin, which add in squares. In these sums the two spins have 0.26 and 0.27 states per eV and atom, with root-mean-square velocities of 3.71 and 3.50 × 10⁵ m/s. With one relaxation time, the current's spin polarisation is 5%, in favour of the majority spin.", "The remaining notes are on the crystal's structure and ground state.", "Started from a learned potential's guess instead, DFT relaxes the crystal into another form, with space group C2/c and 38.64 Å³ per atom, which is 17 meV per atom lower.", "Another structure of this formula, one from Alexandria in space group P2_1/c, lies 17 meV per atom below the crystal.", "The magnetic order is undecided, since no order with opposed spins was tried. DFT often gives a metal weak moments that the real one lacks, so this one's may not be real."]}, "run_times": {"this_property": ["r²SCAN+rVV10 single point with band energies, 8 runs (12 atoms, 189 k-points, spin-polarised): from 46 s (bands at 48 k-points) to 6.0 min (bands at 320 k-points) on 16 vCPUs, summing to 20 min.", "BoltzTraP2, band interpolation and Boltzmann transport, 4 runs (12 atoms): from 2 s (15 bands, 125 irreducible k-points) to 7 s (15 bands, 921 irreducible k-points) on 4 vCPUs (AMD EPYC), summing to 15 s.", "Together these used 5.4 vCPU-hours."]}}